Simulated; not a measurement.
{"step": "Ti(HBr)(NH2)Br2* → Ti(NH2)Br2* + HBr*", "face": "TiN(100)", "about": "Part of a network of reactions for the thermal atomic layer deposition of TiN on itself. The slab was cut from the crystal at rev-vdW-DF2's lattice (a = 4.230 Å), and is 6.4 Å thick, with its lowest 50% of atoms held and N and Ti outermost. In rev-vdW-DF2 it had the lowest surface energy of 6 endings with the film's own formula, of 6 low-index faces that aren't polar, each in its smallest cell. In rev-vdW-DF2's tests of this slab with Cl, CO and an adatom, a finer k-mesh than the energies' moved an energy of adsorption by up to 0.03 eV (1.4%), a wider cell (where the site was the same) by 0.010 eV (0.5%), and more held layers by 0.12 eV (6.2%), where the percentages are of those energies' mean size. Its low work function can bring the program's warning of density in the vacuum, but 7.5 Å more vacuum moved the energies of NH₃, NH₂ and Br by under 0.001 eV (0.1% of their binding). Vibrations are taken on a rigid slab, so by the reduced mass the stretch of a bond to one of its N, other than H's, can be a quarter or more too low.", "method": "Plane-wave PAW DFT in our DFT code. rev-vdW-DF2 made the structures and vibrations, from starts that learned potentials proposed, and r²SCAN+rVV10, optB88-vdW and RPBE are single points on those structures. optB88-vdW is close kin to rev-vdW-DF2, so their agreement shows little, and RPBE has no dispersion, so it binds large fragments too weakly. A star marks what is adsorbed. Each fragment is alone in its cell on a clean face, where a film that grows is crowded and rough. Energies are electronic, with no zero-point energy unless they say so. The slab is Ti48N48, with its lowest 48 atoms held, in a cell of 1.07 nm² by 25 Å, with a dipole correction. Its k-mesh is 2×2 shifted for structures and 3×3 for energies, which are extrapolated from a Gaussian smearing of 0.2 eV. Each energy had a search for lower electronic states. rev-vdW-DF2's also tested for a magnet, and the other methods have spin only where it found one. Wavenumbers are with the slab held still, so by the reduced mass the stretch of a bond to one of its atoms is too low, by up to about half where that atom is much the lighter. Reactants and products are each at their lowest found, and apart, from runs that aren't among those timed here. Atoms count as bonded within 1.22 times the sum of their covalent radii plus 0.1 Å, and hollows of different stacking aren't told apart.", "search": "The learned potential PET-MAD began 18 scans and 40 guesses with the bonds half made, and refined the lowest, which it also tried at 24 other places. Another learned potential climbed from 32 copies of the lowest tops. DFT tried 2 of the lowest paths, and a lower one may exist. Moves between sites and conformers are taken to be faster than the step. One calculator jumped between all these structures, which is the likely cause of any warning on its trajectory's energy.", "known_errors": ["Against 15 barriers of small molecules on Ru, Rh, Ir and NiAl, derived from measurements (three are those of functionals that match molecular beams, one of them RPBE), the mean absolute error was 0.41 eV (46% of the mean size) in rev-vdW-DF2, 0.50 (55%) in r²SCAN+rVV10, 0.35 (39%) in optB88-vdW and 0.16 (18%) in RPBE. On average rev-vdW-DF2 put the 7 from the gas 0.56 eV (77%) too low, the 5 splittings on the surface 0.29 eV (31%) too low and the 3 recombinations 0.28 eV (22%) too high. In rev-vdW-DF2, 29 differences between them of over 0.2 eV (0.87 on average) were 58% off, and 86% had the right sign. So rev-vdW-DF2 missed our pass mark (0.2 eV and 25%, with differences under 50% off and 85% right in sign). RPBE met it. Trends between faces are barely tested. No measured case had a halogen, a precursor or a large ligand, or was on Mo or a silicide.", "In all 26 whole reactions that were checked against tabulated enthalpies (of metal halides, carbonyls and RuO₄), all four methods put the way from the gaseous precursor to the film too far uphill, by a mean 1.6 to 1.9 eV a molecule (47% to 57% of the mean size). Their spread doesn't show this error, and how it's shared among the steps is unknown.", "A random 162 steps were searched again on PET-MAD alone, about three times as hard and from another seed. In rev-vdW-DF2 its top was over 0.1 eV lower (about 14% of a typical barrier) in 24, and that much higher in 11. Only 10 of the lower ones were converged saddles that lead to the products, and those were at most 0.5 eV lower.", "As a test of the program alone, VASP made r²SCAN+rVV10 single points on the same structures for 1099 steps of smaller fragments without spin. Its barriers differed from our DFT code's by a mean 0.004 eV (0.6% of their mean size), and by at most 0.03."], "outcome": "On the lowest proposed path DFT couldn't converge this step's saddle, so the barrier is only an estimate, which may be too high or too low. The top is no stationary point: DFT relaxed it with its reacting coordinates held where PET-MAD's path was highest, and with springs on any other bond within the adsorbate that was about to part. ", "in_rev-vdW-DF2": {"apart": {"Ti(HBr)(NH2)Br2*": "Ti to 1 N and 4 Ti; Br to 1 Ti (×3); N to 1 Ti", "Ti(NH2)Br2*": "Ti to 1 N and 4 Ti; Br to 1 Ti (×2); N to 1 Ti"}, "at_the_top": {"bonds_to_the_slab_Å": {"Ti1–N(s)": [1.95], "Ti1–Ti(s)": [2.86, 3.02, 3.05, 3.22], "Br4–Ti(s)": [2.83], "Br5–Ti(s)": [2.86], "N6–Ti(s)": [2.18]}, "own_bonds_Å": {"Br2–H3": 1.49, "Ti1–Br4": 2.47, "Ti1–Br5": 2.55, "Ti1–N6": 2.0, "N6–H7": 1.02, "N6–H8": 1.02}, "bader_charge_e": -0.32, "bader_charges_e": {"Ti1": 1.57, "Br2": -0.27, "H3": 0.19, "Br4": -0.64, "Br5": -0.62, "N6": -1.25, "H7": 0.35, "H8": 0.35}, "work_function_eV": {"clean": 3.17, "with_it": 3.64}, "d_band_centre_of_the_bonded_atoms_when_clean_eV": 0.79, "moment_of_the_cell_μB": 0.57, "largest_move_of_a_slab_atom_Å": 0.16, "wavenumbers_cm-1": "31i 35 45 49 61 78 85 95 118 160 168 286 312 349 398 434 529 547 615 622 1468 1960 3343 3427", "structure_Å": "Ti1 0.00 0.00 2.03; Br2 3.26 1.47 3.06; H3 1.92 2.11 3.12; Br4 0.85 -2.20 2.77; Br5 -0.23 2.42 2.79; N6 -1.97 -0.36 2.16; H7 -2.57 0.37 2.56; H8 -2.24 -1.26 2.55; Ti(s) 0.63 -2.09 -0.05; Ti(s) -0.24 2.22 -0.06; Ti(s) 2.35 0.50 -0.12; Ti(s) -1.96 -0.37 -0.02; N(s) 0.19 0.06 0.09"}}, "notes": ["HBr* has no energy, as it relaxed to Br* + H*."], "doubts": ["Some of these results are doubtful; see the notes after them."], "notes_on_the_results": {"doubts": ["No minimum was found for HBr on this face, so the barrier leaves out the products. With HBr as a gas they lie 0.60 eV above the reactants in rev-vdW-DF2, and 0.39 eV above this top, so freeing it takes at least that much more."]}, "run_times": ["a search for a fragment's poses with the learned potential PET-MAD (104 atoms): 903 s on 16 vCPUs (AMD EPYC).", "a search for a step's saddles with the learned potential PET-MAD (104 atoms): 1,669 s on 16 vCPUs (Intel Xeon).", "rev-vdW-DF2 search for a saddle and its ends in our DFT code, with the learned potential PET-MAD choosing the steps (104 atoms): 3,831 s on 16 vCPUs (Intel Xeon).", "rev-vdW-DF2 relaxation of a slab in our DFT code (96 atoms): 72 s on 16 vCPUs (Intel Xeon).", "rev-vdW-DF2 single point on a slab in our DFT code, with a search for lower electronic states, 2 runs (96 atoms): 53 to 339 s each on 16 vCPUs (AMD EPYC, Intel Xeon).", "r²SCAN+rVV10 single point on a slab in our DFT code, with a search for lower electronic states (96 atoms): 141 s on 16 vCPUs (AMD EPYC).", "optB88-vdW single point on a slab in our DFT code, with a search for lower electronic states (96 atoms): 53 s on 16 vCPUs (AMD EPYC).", "RPBE single point on a slab in our DFT code, with a search for lower electronic states (96 atoms): 125 s on 16 vCPUs (Intel Xeon).", "searches for saddles and their ends with a learned potential, and not DFT (104 atoms): 23 s on one shared H100.", "rev-vdW-DF2 single point on a slab in our DFT code, with a search for lower electronic states (104 atoms): 293 s on 32 vCPUs (Intel Xeon).", "r²SCAN+rVV10 single point on a slab in our DFT code, with a search for lower electronic states (104 atoms): 395 s on 32 vCPUs (Intel Xeon).", "optB88-vdW single point on a slab in our DFT code, with a search for lower electronic states (104 atoms): 411 s on 32 vCPUs (Intel Xeon).", "RPBE single point on a slab in our DFT code, with a search for lower electronic states (104 atoms): 222 s on 32 vCPUs (Intel Xeon).", "rev-vdW-DF2 force constants of an adsorbate by finite differences in our DFT code, 2 runs (104 atoms): 570 to 1,623 s each on 16 vCPUs (AMD EPYC, Intel Xeon)."]}